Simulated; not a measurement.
{"formula": "MnNi", "space_group": "Pm-3m", "property": "surface energy and work function", "of": {"face": "(1 1 1)", "termination": "half a plane of Ni, with Mn at 0.84 Å beneath it as cut"}, "method": {"name": "r²SCAN on a slab", "program": "dft", "known_error": "In our r²SCAN tests on four faces of Fe and Ni, work functions were 0.25 to 1.0 eV too low, and Fe's mean surface energy matched measurement; other magnets' are untested."}, "notes": ["The slab was started in the crystal's magnetic order, and no other was tried at the face.", "The surface stress is rough: in our test on one face of a metal, it went from 0.8 to 1.9 N/m with the mesh and the thickness.", "The moments are sizes, for each element's outermost atoms, however deep those lie. Each is within a sphere whose radius is about 0.4 of its atom's shortest bond, so a change in that bond at the face changes the value by that alone.", "The cut leaves half of one plane on each side, and a face that ends in a whole plane can have very different values.", "The cut breaks 40.6 Mn–Ni (2.53 Å), 20.3 Mn–Mn (2.92 Å) and 20.3 Ni–Ni (2.92 Å) bonds per nm², for the two new faces together.", "The slab is bare and stoichiometric. A learned potential (PET-OMat) chose its cut and starting positions, from which r²SCAN relaxed it. A reconstruction may have been missed, and no other thickness was tried.", "The remaining notes are on the crystal's structure and ground state.", "r²SCAN can give a metal moments that are too large, or that the real one lacks, and can choose the wrong order.", "r²SCAN's large moments on Mn made several metals' volumes over 5% too large in our tests."], "structure": {"cell": {"a": 2.921}, "sites": [["Mn", "1a", 0, 0, 0], ["Ni", "1b", 0.5, 0.5, 0.5]], "relaxed_in": "r²SCAN", "starting_structure": "a calculated one from the Materials Project", "slab": {"atoms": 28, "thickness_A": 11.8, "surface_cell": {"a": 4.13, "b": 7.16, "gamma": 90.0}}}, "values": {"surface_energy_J_per_m2": 2.28, "work_function_eV": 4.01, "tensile_surface_stress_averaged_over_directions_N_per_m": 2.5, "outer_atoms_move_out_from_slab_middle_A": {"Ni": -0.3}, "moment_within_spheres_of_topmost_atoms_μB": {"Ni": 0.83, "Mn": 3.96}, "their_moment_within_spheres_in_the_crystal_μB": {"Ni": 1.02, "Mn": 3.78}}, "ground_state": {"method": "r²SCAN", "program": "dft", "energy_above_hull_meV_per_atom": 0, "magnetic_order": "ferromagnetic"}, "notes_on_the_results": {"notes": ["Another cut of this face gives 2.28 J/m², as the mean of its two sides."]}, "run_times": {"this_property": ["The learned potential PET-OMat, first guess at the structure, which DFT may not use (2 atoms): 7 s on 4 vCPUs (Intel Xeon).", "The learned potential PET-OMat, screening and relaxations of candidate slabs, 3 runs (at most 96 atoms): from 18 s to 31 s (both of those: 1 face) on 16 vCPUs, summing to 74 s.", "r²SCAN relaxation in a fixed cell, 4 runs (spin-polarised, cell with vacuum): from 51 s (10 atoms, 169 k-points, 3 steps) to 5.2 min (28 atoms, 54 k-points, 4 steps) on 16 vCPUs (AMD EPYC), summing to 9.1 min.", "r²SCAN single point, 4 runs (spin-polarised, cell with vacuum): from 46 s (10 atoms, 361 k-points) to 9.5 min (28 atoms, 112 k-points) on 16 vCPUs, summing to 14 min.", "r²SCAN single point, 4 runs (spin-polarised): from 17 s (2 atoms, 8,303 k-points) to 4.4 min (4 atoms, 4,368 k-points) on 4 vCPUs (AMD EPYC), summing to 6.3 min.", "Together these used 6.9 vCPU-hours.", "These runs were for 4 cuts of its faces together."]}}